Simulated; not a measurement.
{"formula": "La2Au4SnSb", "space_group": "P-3m1", "property": "Mössbauer parameters", "of": {"nucleus": "197Au"}, "method": {"name": "r²SCAN", "program": "dft", "known_error": "Those of linear gold(I) were 11 to 38% too small, and those of square-planar gold(III) up to 1.9 mm/s off, most of all where the measured one is near zero."}, "notes": ["Spin–orbit coupling is left out, which can move the gradients at and beside Au, Sn and Sb. In our tests it moved some heavy elements' by next to nothing, and Bi's in Bi₂Se₃ by over half.", "The line was fitted to shifts from −1.47 to +2.45 mm/s, so one outside that range may be further off."], "structure": {"cell": {"a": 4.804, "c": 9.691}, "sites": [["La", "2d", "1/3", "2/3", 0.2532], ["Au", "2d", "1/3", "2/3", 0.6075], ["Au", "2d", "1/3", "2/3", 0.9068], ["Sn", "1a", 0, 0, 0], ["Sb", "1b", 0, 0, 0.5]], "relaxed_in": "r²SCAN", "starting_structure": "a calculated one from the Open Quantum Materials Database"}, "values": {"sites": {"Au1": {"isomer_shift_mm_per_s": null, "quadrupole_splitting_mm_per_s": -0.63, "Vzz_1e21_V_per_m2": -5.92, "asymmetry": 0, "Vzz_axis": "along c (towards a neighbouring Au)"}, "Au2": {"isomer_shift_mm_per_s": null, "quadrupole_splitting_mm_per_s": -0.35, "Vzz_1e21_V_per_m2": -3.27, "asymmetry": 0, "Vzz_axis": "along c (towards a neighbouring Au)"}}}, "ground_state": {"method": "r²SCAN", "program": "dft", "energy_above_hull_meV_per_atom": 21, "magnetic_order": "none"}, "notes_on_the_results": {"notes": ["The parameters are for atoms at rest. Velocities are for the γ ray of 77.3 keV. The splitting has the sign of eQVzz, for the ground level's tabulated quadrupole moment Q of +547 mb (Stone, IAEA, INDC(NDS)-0833, 2021). A site's number counts its element's sites in the structure's order.", "At Au1 the isomer shift comes out as +4.71 mm/s.", "At Au2 the isomer shift comes out as +3.99 mm/s.", "By Löwdin's projections in the DFT code, Au1's d orbitals hold 9.64 electrons, and dxy + dx²−y² − (dxz + dyz)/2 − dz² is −0.02, with z along the axis of Vzz; Au2's d orbitals hold 9.64 electrons, and dxy + dx²−y² − (dxz + dyz)/2 − dz² is −0.02, with z along the axis of Vzz. These counts move charge from anions to cations, so they compare only between sites with like neighbours, and to about 0.03 electron. A positive imbalance makes Vzz more positive, but uneven p orbitals, which aren't counted, often outweigh it.", "The isomer shift is against a source in Pt, from the density at the nucleus by a straight line that is fitted to the measured shifts of 12 sites. It misses those by nearly a fifth of their range, so the shift isn't given as a value."]}, "run_times": {"this_property": ["r²SCAN single point with electric field gradients (8 atoms, 2,601 k-points): 3.2 min on 4 vCPUs (Intel Xeon).", "r²SCAN single point with electric field gradients on a coarser k-mesh as a check (8 atoms, 1,125 k-points): 28 s on 4 vCPUs (Intel Xeon).", "r²SCAN single point (8 atoms, 500 k-points): 19 s on 4 vCPUs (AMD EPYC).", "Together these used 16 vCPU-minutes."]}}